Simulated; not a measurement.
{"formula": "K2ZnSi2O6", "space_group": "C222_1", "property": "second-order optical susceptibility", "method": {"name": "r²SCAN perturbation theory to third order, for the electrons at low frequency with the ions held", "program": "The DFT code for the response for the crystal's structure, with our own scripts for the figures over directions", "known_error": "In our tests on 17 crystals with gaps over 1.5 eV in r²SCAN, a main entry was typically 15% from the one measured with infrared light and at worst 3 times it, in NaNO₂, and small entries were far rougher."}, "notes": ["The response has local fields but no excitons, and keeps r²SCAN's own gap, which is about 4.7 eV on its k-mesh, though a mesh can miss the band edges.", "d is half of χ⁽²⁾, in Voigt's notation with x, y and z along a, b and c. Symmetry, and Kleinman's at low frequency, gives the entries that aren't listed, and all change sign in the inverted crystal.", "A powder's d is Kurtz and Perry's root mean square over orientations, which ignores phase matching. The largest d is a size, without its sign.", "Miller's ratio is the powder's d over the cube of the mean linear susceptibility.", "r²SCAN can make the gap of an oxide of Zn far too narrow and the electrons' response too large, as in our tests it made ZnO's d₃₃ three times what Zu et al. (arXiv:2304.14532) measured.", "The remaining notes are on the crystal's structure and ground state.", "The gap in r²SCAN is typically 20 to 30% too narrow, by our tests."], "values": {"powder_d_pm_per_V": 0.05, "largest_d_with_pump_and_harmonic_polarised_alike_pm_per_V": 0.06, "light_polarised_for_that_d": "at θ = 55° from z and φ = 45° from x", "d_pm_per_V": {"d14": -0.06}, "refractive_indices_for_light_polarised": {"along a": 1.588, "along b": 1.605, "along c": 1.604}, "miller_ratio_pm_per_V": 0.012}, "structure": {"cell": {"a": 6.297, "b": 9.543, "c": 10.438}, "sites": [["K", "8c", 0.1089, 0.1736, 0.4248], ["Zn", "4b", 0, 0.8057, 0.25], ["Si", "8c", 0.1528, 0.4835, 0.637], ["O", "4a", 0.4844, 0, 0], ["O", "4b", 0, 0.451, 0.25], ["O", "8c", 0.1385, 0.0794, 0.8765], ["O", "8c", 0.2006, 0.3208, 0.6644]], "relaxed_in": "r²SCAN", "starting_structure": "a measured one from the Crystallography Open Database"}, "ground_state": {"method": "r²SCAN", "program": "dft", "energy_above_hull_meV_per_atom": 0, "magnetic_order": "none"}, "notes_on_the_results": {"notes": ["The structure was relaxed with older ones."]}, "run_times": {"this_property": ["r²SCAN DFPT Raman tensors and χ⁽²⁾ with their ground state (22 atoms, 18 k-points, further k-points of its own for the field's response): 81 s on 16 vCPUs (Intel Xeon)."]}}